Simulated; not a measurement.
{"series": "Core levels after adsorption of the methylchlorosilanes on bare Ir(111)", "what_changes": "the number of Cl", "about": "These values are gathered from the members' own records, and the series may have further members that aren't given here. A pair of members is compared in the methods that have both. The methods disagree on it if two put it in opposite orders, each by more than any stated margin, and it's otherwise too close to tell if one is within that margin. Signs are counted likewise. A percentage is null where the mean size is within the margin. Agreement between methods doesn't show that they're right.", "quantities": [{"quantity": "Si 2p3/2 binding energy from the Fermi level, in eV", "methods_and_checks": ["Plane-wave PAW DFT in VASP 6.6.1, as the difference of total energies with and without a core hole, corrected on a surface for the hole's periodic images. Each functional takes the same structure, which r²SCAN+rVV10 in our DFT code relaxed, mostly from a learned potential's proposal. Each element's binding energies are tied to one measured line, so the functionals' agreement on their size shows little, and it's their changes between members that test them. The runs have a frozen core, and on our test molecules r²SCAN's 2p shifts of Al, Si, P and S were on average 6 to 7% larger than all-electron PySCF's, by up to 0.6 eV, and some metals' were off by as large a share or more. A small shift whose initial- and final-state parts nearly cancel can be off by a larger one. A member with unlike atoms of an element gives the sort that its note names. Unless the quantity names an element, that atom can be of another element from one member to the next, as the one that binds comes first. Outside metals each face has its own zero, its vacuum level, so a change of binding energy between faces includes that of their potentials, and spectra wouldn't show it as it stands. Members can differ in their site and coverage, and their own records have the known errors."], "members": [{"member": "SiMe3Cl", "note": "2p3/2 of Si in SiMe3Cl, bonded to 3 C and Cl; its sort is unchecked against measurements", "r²SCAN": 100.98, "RPBE": 100.93, "PBEsol": 100.84}, {"member": "SiMe2Cl2", "note": "2p3/2 of Si in SiMe2Cl2, bonded to 2 C and 2 Cl; its sort is unchecked against measurements", "r²SCAN": 101.71, "RPBE": 101.62, "PBEsol": 101.52}, {"member": "SiCl4", "note": "2p3/2 of Si in SiCl4, bonded to 4 Cl, and to Ir of the surface; its sort is unchecked against measurements", "r²SCAN": 101.48, "RPBE": 101.4, "PBEsol": 101.42}], "agreement": {"margin": 0.1, "all methods": {"on_each_member's_sign": {"agree": 3, "disagree": 0}, "on_each_pair's_order": {"agree": 2, "disagree": 0, "too_close_to_tell": 1}}, "RPBE against r²SCAN": {"on_each_member's_sign": {"agree": 3, "disagree": 0}, "on_each_pair's_order": {"agree": 3, "disagree": 0}, "mean_difference": -0.0733, "mean_absolute_difference_as_percent_of_the_mean_size": 0.1, "mean_absolute_difference_in_changes_between_members_as_percent_of_their_mean_size": 5.5}, "PBEsol against r²SCAN": {"on_each_member's_sign": {"agree": 3, "disagree": 0}, "on_each_pair's_order": {"agree": 2, "disagree": 0, "too_close_to_tell": 1}, "mean_difference": -0.13, "mean_absolute_difference_as_percent_of_the_mean_size": 0.1, "mean_absolute_difference_in_changes_between_members_as_percent_of_their_mean_size": 17.8}}}, {"quantity": "shift of the named atom's line from the free molecule's, in eV", "methods_and_checks": ["Plane-wave PAW DFT in VASP 6.6.1, as the difference of total energies with and without a core hole, corrected on a surface for the hole's periodic images. Each functional takes the same structure, which r²SCAN+rVV10 in our DFT code relaxed, mostly from a learned potential's proposal. Each element's binding energies are tied to one measured line, so the functionals' agreement on their size shows little, and it's their changes between members that test them. The runs have a frozen core, and on our test molecules r²SCAN's 2p shifts of Al, Si, P and S were on average 6 to 7% larger than all-electron PySCF's, by up to 0.6 eV, and some metals' were off by as large a share or more. A small shift whose initial- and final-state parts nearly cancel can be off by a larger one. A member with unlike atoms of an element gives the sort that its note names. Unless the quantity names an element, that atom can be of another element from one member to the next, as the one that binds comes first. Outside metals each face has its own zero, its vacuum level, so a change of binding energy between faces includes that of their potentials, and spectra wouldn't show it as it stands. Members can differ in their site and coverage, and their own records have the known errors."], "members": [{"member": "SiMe3Cl", "note": "2p3/2 of Si in SiMe3Cl, bonded to 3 C and Cl; counted from free SiMe3Cl's Si bonded to 3 C and Cl; its sort is unchecked against measurements", "r²SCAN": -0.37, "RPBE": -0.53, "PBEsol": -0.41}, {"member": "SiMe2Cl2", "note": "2p3/2 of Si in SiMe2Cl2, bonded to 2 C and 2 Cl; counted from free SiMe2Cl2's Si bonded to 2 C and 2 Cl; its sort is unchecked against measurements", "r²SCAN": -0.79, "RPBE": -0.93, "PBEsol": -0.82}, {"member": "SiCl4", "note": "2p3/2 of Si in SiCl4, bonded to 4 Cl, and to Ir of the surface; counted from free SiCl4's Si bonded to 4 Cl; its sort is unchecked against measurements", "r²SCAN": -3.16, "RPBE": -3.16, "PBEsol": -2.92}], "agreement": {"margin": 0.1, "all methods": {"on_each_member's_sign": {"agree": 3, "disagree": 0}, "on_each_pair's_order": {"agree": 3, "disagree": 0}}, "RPBE against r²SCAN": {"on_each_member's_sign": {"agree": 3, "disagree": 0}, "on_each_pair's_order": {"agree": 3, "disagree": 0}, "mean_difference": -0.1, "mean_absolute_difference_as_percent_of_the_mean_size": 6.9, "mean_absolute_difference_in_changes_between_members_as_percent_of_their_mean_size": 5.7}, "PBEsol against r²SCAN": {"on_each_member's_sign": {"agree": 3, "disagree": 0}, "on_each_pair's_order": {"agree": 3, "disagree": 0}, "mean_difference": 0.0567, "mean_absolute_difference_as_percent_of_the_mean_size": 7.2, "mean_absolute_difference_in_changes_between_members_as_percent_of_their_mean_size": 10.0}}}, {"quantity": "Cl 2p3/2 binding energy from the Fermi level, in eV", "methods_and_checks": ["Plane-wave PAW DFT in VASP 6.6.1, as the difference of total energies with and without a core hole, corrected on a surface for the hole's periodic images. Each functional takes the same structure, which r²SCAN+rVV10 in our DFT code relaxed, mostly from a learned potential's proposal. Each element's binding energies are tied to one measured line, so the functionals' agreement on their size shows little, and it's their changes between members that test them. The runs have a frozen core, and on our test molecules r²SCAN's 2p shifts of Al, Si, P and S were on average 6 to 7% larger than all-electron PySCF's, by up to 0.6 eV, and some metals' were off by as large a share or more. A small shift whose initial- and final-state parts nearly cancel can be off by a larger one. A member with unlike atoms of an element gives the sort that its note names. Unless the quantity names an element, that atom can be of another element from one member to the next, as the one that binds comes first. Outside metals each face has its own zero, its vacuum level, so a change of binding energy between faces includes that of their potentials, and spectra wouldn't show it as it stands. Members can differ in their site and coverage, and their own records have the known errors."], "members": [{"member": "SiMe3Cl", "note": "2p3/2 of Cl in SiMe3Cl, bonded to Si, and to Ir of the surface; its sort is unchecked against measurements", "r²SCAN": 199.26, "RPBE": 199.28, "PBEsol": 199.21}, {"member": "SiMe2Cl2", "note": "2p3/2 of Cl in SiMe2Cl2, bonded to Si, and to Ir of the surface; its sort is unchecked against measurements", "r²SCAN": 199.32, "RPBE": 199.33, "PBEsol": 199.26}, {"member": "SiCl4", "note": "2p3/2 of Cl in SiCl4, bonded to Si, and to Ir of the surface; its sort is unchecked against measurements", "r²SCAN": 198.33, "RPBE": 198.38, "PBEsol": 198.4}], "agreement": {"margin": 0.1, "all methods": {"on_each_member's_sign": {"agree": 3, "disagree": 0}, "on_each_pair's_order": {"agree": 2, "disagree": 0, "too_close_to_tell": 1}}, "RPBE against r²SCAN": {"on_each_member's_sign": {"agree": 3, "disagree": 0}, "on_each_pair's_order": {"agree": 2, "disagree": 0, "too_close_to_tell": 1}, "mean_difference": 0.0267, "mean_absolute_difference_as_percent_of_the_mean_size": 0.0, "mean_absolute_difference_in_changes_between_members_as_percent_of_their_mean_size": 4.0}, "PBEsol against r²SCAN": {"on_each_member's_sign": {"agree": 3, "disagree": 0}, "on_each_pair's_order": {"agree": 2, "disagree": 0, "too_close_to_tell": 1}, "mean_difference": -0.0133, "mean_absolute_difference_as_percent_of_the_mean_size": 0.0, "mean_absolute_difference_in_changes_between_members_as_percent_of_their_mean_size": 13.1}}}, {"quantity": "C 1s binding energy from the Fermi level, in eV", "methods_and_checks": ["Plane-wave PAW DFT in VASP 6.6.1, as the difference of total energies with and without a core hole, corrected on a surface for the hole's periodic images. Each functional takes the same structure, which r²SCAN+rVV10 in our DFT code relaxed, mostly from a learned potential's proposal. Each element's binding energies are tied to one measured line, so the functionals' agreement on their size shows little, and it's their changes between members that test them. The runs have a frozen core, and on our test molecules r²SCAN's 2p shifts of Al, Si, P and S were on average 6 to 7% larger than all-electron PySCF's, by up to 0.6 eV, and some metals' were off by as large a share or more. A small shift whose initial- and final-state parts nearly cancel can be off by a larger one. A member with unlike atoms of an element gives the sort that its note names. Unless the quantity names an element, that atom can be of another element from one member to the next, as the one that binds comes first. Outside metals each face has its own zero, its vacuum level, so a change of binding energy between faces includes that of their potentials, and spectra wouldn't show it as it stands. Members can differ in their site and coverage, and their own records have the known errors."], "members": [{"member": "SiMe3Cl", "note": "1s of C in SiMe3Cl, bonded to 3 H and Si; its sort is unchecked against measurements", "r²SCAN": 283.89, "RPBE": 283.96, "PBEsol": 283.85}, {"member": "SiMe2Cl2", "note": "1s of C in SiMe2Cl2, bonded to 3 H and Si; its sort is unchecked against measurements", "r²SCAN": 283.92, "RPBE": 283.99, "PBEsol": 283.88}], "agreement": {"margin": 0.1, "all methods": {"on_each_member's_sign": {"agree": 2, "disagree": 0}, "on_each_pair's_order": {"agree": 0, "disagree": 0, "too_close_to_tell": 1}}, "RPBE against r²SCAN": {"on_each_member's_sign": {"agree": 2, "disagree": 0}, "on_each_pair's_order": {"agree": 0, "disagree": 0, "too_close_to_tell": 1}, "mean_difference": 0.07, "mean_absolute_difference_as_percent_of_the_mean_size": 0.0, "mean_absolute_difference_in_changes_between_members_as_percent_of_their_mean_size": null}, "PBEsol against r²SCAN": {"on_each_member's_sign": {"agree": 2, "disagree": 0}, "on_each_pair's_order": {"agree": 0, "disagree": 0, "too_close_to_tell": 1}, "mean_difference": -0.04, "mean_absolute_difference_as_percent_of_the_mean_size": 0.0, "mean_absolute_difference_in_changes_between_members_as_percent_of_their_mean_size": null}}}, {"quantity": "shift from the substrate's own line, of a surface atom that the species has changed, in eV", "methods_and_checks": ["Plane-wave PAW DFT in VASP 6.6.1, as the difference of total energies with and without a core hole, corrected on a surface for the hole's periodic images. Each functional takes the same structure, which r²SCAN+rVV10 in our DFT code relaxed, mostly from a learned potential's proposal. Each element's binding energies are tied to one measured line, so the functionals' agreement on their size shows little, and it's their changes between members that test them. The runs have a frozen core, and on our test molecules r²SCAN's 2p shifts of Al, Si, P and S were on average 6 to 7% larger than all-electron PySCF's, by up to 0.6 eV, and some metals' were off by as large a share or more. A small shift whose initial- and final-state parts nearly cancel can be off by a larger one. A member with unlike atoms of an element gives the sort that its note names. Unless the quantity names an element, that atom can be of another element from one member to the next, as the one that binds comes first. Outside metals each face has its own zero, its vacuum level, so a change of binding energy between faces includes that of their potentials, and spectra wouldn't show it as it stands. Members can differ in their site and coverage, and their own records have the known errors."], "members": [{"member": "SiMe3Cl", "note": "4f7/2 of surface Ir bonded to 9 Ir, and to Cl of the species; its sort is unchecked against measurements", "r²SCAN": -0.3, "RPBE": -0.3, "PBEsol": -0.28}, {"member": "SiMe2Cl2", "note": "4f7/2 of surface Ir bonded to 9 Ir, and to Cl of the species; its sort is unchecked against measurements", "r²SCAN": -0.32, "RPBE": -0.33, "PBEsol": -0.3}, {"member": "SiCl4", "note": "4f7/2 of surface Ir bonded to 9 Ir, and to Si of the species; its sort is unchecked against measurements", "r²SCAN": -0.28, "RPBE": -0.29, "PBEsol": -0.3}], "agreement": {"margin": 0.1, "all methods": {"on_each_member's_sign": {"agree": 3, "disagree": 0}, "on_each_pair's_order": {"agree": 0, "disagree": 0, "too_close_to_tell": 3}}, "RPBE against r²SCAN": {"on_each_member's_sign": {"agree": 3, "disagree": 0}, "on_each_pair's_order": {"agree": 0, "disagree": 0, "too_close_to_tell": 3}, "mean_difference": -0.00667, "mean_absolute_difference_as_percent_of_the_mean_size": 2.2, "mean_absolute_difference_in_changes_between_members_as_percent_of_their_mean_size": null}, "PBEsol against r²SCAN": {"on_each_member's_sign": {"agree": 3, "disagree": 0}, "on_each_pair's_order": {"agree": 0, "disagree": 0, "too_close_to_tell": 3}, "mean_difference": 0.00667, "mean_absolute_difference_as_percent_of_the_mean_size": 6.7, "mean_absolute_difference_in_changes_between_members_as_percent_of_their_mean_size": null}}}]}